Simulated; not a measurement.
{"formula": "Ru2ZrIn", "space_group": "P4/mmm", "property": "electric field gradients and quadrupole couplings", "method": {"name": "r²SCAN", "program": "dft", "known_error": "In our tests on 74 crystals, 83 quadrupole couplings of various elements lay typically 10% from the measured ones, and within 25% four times in five, though small ones can be far off."}, "notes": ["The gradients are for atoms at rest. Vzz is the tensor's principal value of largest size. A coupling is the size of eQVzz/h, for the isotope's tabulated quadrupole moment Q (Stone, IAEA, INDC(NDS)-0833, 2021).", "Spin–orbit coupling is left out, which can move the gradients at and beside In. In our tests it moved some heavy elements' by next to nothing, and Bi's in Bi₂Se₃ by over half."], "caution": "Some of these results are doubtful; see the notes after them.", "structure": {"cell": {"a": 4.498, "c": 3.298}, "sites": [["Ru", "2e", 0, 0.5, 0.5], ["Zr", "1a", 0, 0, 0], ["In", "1c", 0.5, 0.5, 0]], "relaxed_in": "r²SCAN", "starting_structure": "a calculated one from the Alexandria database"}, "values": {"sites": {"Ru": {"Vzz_1e21_V_per_m2": -5.87, "asymmetry": 0.05, "isotope": "101Ru", "quadrupole_coupling_size_MHz": 65.3, "highest_NQR_line_MHz": 19.6}, "Zr": {"Vzz_1e21_V_per_m2": -0.38, "asymmetry": 0.0, "isotope": "91Zr", "quadrupole_coupling_size_MHz": 1.63, "highest_NQR_line_MHz": 0.489}, "In": {"Vzz_1e21_V_per_m2": 5.39, "asymmetry": 0.0, "Vzz_axis": "along c", "isotope": "115In", "quadrupole_coupling_size_MHz": 101, "highest_NQR_line_MHz": 16.8}}}, "ground_state": {"method": "r²SCAN", "program": "dft", "energy_above_hull_meV_per_atom": 17, "magnetic_order": "none"}, "notes_on_the_results": {"notes": ["By Löwdin's projections, In's p orbital along the axis of Vzz holds 0.71 electrons, and the two across it 0.83 each on average. These counts move charge from anions to cations, so they compare only between sites with like neighbours, and to about 0.03 electron. In our tests an imbalance of under 0.2 electron followed the gradient poorly.", "At Ru and Zr, a coarser mesh of k-points may change the gradient by up to a quarter, or by 0.04 × 10²¹ V/m² where it is small."]}, "run_times": {"this_property": ["r²SCAN single point with electric field gradients (4 atoms, 14,904 k-points): 39 s on 16 vCPUs (Intel Xeon).", "r²SCAN single point with electric field gradients (4 atoms, 5,508 k-points): 33 s on 4 vCPUs (Intel Xeon).", "r²SCAN single point (4 atoms, 3,146 k-points): 31 s on 4 vCPUs (Intel Xeon).", "Together these used 15 vCPU-minutes."]}}